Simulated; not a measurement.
{"formula": "Eu2OsH6", "space_group": "Fm-3m", "property": "Mössbauer parameters", "of": {"nucleus": "151Eu"}, "method": {"name": "r²SCAN", "program": "dft", "known_error": "In our tests its isomer shifts missed 26 measured ones by 1.3 mm/s on average, of a range of 14."}, "notes": ["The parameters are for atoms at rest. Velocities are for the γ ray of 21.54 keV.", "The isomer shift is against EuF₃, from the density at the nucleus by a straight line that is fitted to the measured shifts of 26 sites. It spreads the shifts of Eu(II) about half as widely again as they are measured. For Eu(III) it has held only in oxides and a fluoride. Beside Cl and Br, r²SCAN left that ion partly divalent, and its shift 4 mm/s too low.", "The values leave out spin–orbit coupling.", "The remaining notes are on the crystal's structure and ground state.", "r²SCAN can make the volume of a compound of divalent Eu 5% too small.", "r²SCAN puts europium's filled 4f states too high, so the real gap may be much wider than r²SCAN's.", "The ground state's two gaps alone don't show whether spin–orbit coupling has inverted the bands.", "With spin–orbit coupling a gap in r²SCAN is usually too narrow, unless the bands are inverted, so it needn't be nearer the real one than the gap without.", "r²SCAN can choose the wrong magnetic order, or give one to a crystal that really has none."], "structure": {"cell": {"a": 7.501}, "sites": [["Eu", "8c", 0.25, 0.25, 0.25], ["Os", "4a", 0, 0, 0], ["H", "24e", 0.2302, 0, 0]], "relaxed_in": "r²SCAN", "starting_structure": "a calculated one, made by putting other elements into a structure from the Materials Project or the Crystallography Open Database and relaxing it with the learned potential PET-OMat"}, "values": {"sites": {"Eu": {"isomer_shift_mm_per_s": -11.2, "quadrupole_coupling_mm_per_s": 0}}}, "ground_state": {"method": "r²SCAN", "program": "dft", "energy_above_hull_meV_per_atom": 0, "magnetic_order": "ferromagnetic"}, "notes_on_the_results": {"notes": ["No hyperfine field is given, since in our tests at Eu and Gd its contact part was 3 to 8 times the whole measured field."]}, "run_times": {"this_property": ["r²SCAN single point with electric field gradients (9 atoms, 8×8×8 k-mesh, spin-polarised): 17 s on 4 vCPUs (Intel Xeon)."]}}